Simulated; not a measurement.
{"formula": "Rb3Mo2Br9", "space_group": "P6_3/mmc", "property": "altermagnetism and spin splitting", "method": {"name": "r²SCAN+U+rVV10 (U = 2.7 eV on Mo)", "program": "dft", "known_error": "Its classing of a given order agreed with a second analysis for all 137 antiferromagnets in our tests, so it is as sure as the calculated order and structure."}, "notes": ["The remaining notes are on the crystal's structure and ground state.", "r²SCAN+U+rVV10 can choose the wrong magnetic order, or give one to a crystal that really has none."], "caution": "The crystal's structure or ground state is in some doubt; see the notes after the results.", "values": {"is_altermagnet": false, "largest_spin_moment_within_a_sphere_μB": 2.22, "best_other_order_less_best_altermagnet_meV_per_magnetic_atom": -3.8}, "structure": {"cell": {"a": 7.42, "c": 18.756}, "sites": [["Rb", "2b", 0, 0, 0.25], ["Rb", "4f", "1/3", "2/3", 0.0668], ["Mo", "4f", "1/3", "2/3", 0.6622], ["Br", "6h", 0.5013, 1.0026, 0.25], ["Br", "12k", 0.1677, 0.3354, 0.5868]], "relaxed_in": "r²SCAN+U+rVV10 (U = 2.7 eV on Mo)", "starting_structure": "a measured one from the Crystallography Open Database"}, "ground_state": {"method": "r²SCAN+U+rVV10", "program": "dft", "energy_above_hull_meV_per_atom": 0, "magnetic_order": "antiferromagnetic"}, "notes_on_the_results": {"notes": ["In the calculated order, spins are opposed in all of the Mo–Mo pairs at 3.29 Å. The real crystal's pattern can be another.", "It isn't an altermagnet, since a translation takes one spin's atoms to the other's, which makes the two spins' bands the same at every k-point. Of the orders that were searched, the best altermagnet lies 3.8 meV per Mo higher. That compares the best order of each sort on the structure and k-points of the search's rougher runs, and so leaves out what each gains by relaxing.", "The remaining notes are on the crystal's structure and ground state.", "The gap in r²SCAN+U+rVV10 may be too narrow, but a U on Mo or W can also open a gap in a crystal that is really a metal.", "A U works against bonds between atoms of Mo or W, and favours moments in their place: in our tests with r²SCAN, it removed the pairs of MoO₂'s measured structure, and took the real La₂Mo₂O₇ from 9 to 67 meV per atom above the hull. Here such atoms have moments and lie near enough to bond, so those moments, the structure and any gap may be false, and the crystal may seem more stable than it is."]}}